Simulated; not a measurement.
{"series": "Core levels after adsorption of AlCl3 on NHx-ended nitrides", "what_changes": "the nitride", "about": "These values are gathered from the members' own records, and the series may have further members that aren't given here. A pair of members is compared in the methods that have both. The methods disagree on it if two put it in opposite orders, each by more than any stated margin, and it's otherwise too close to tell if one is within that margin. Signs are counted likewise. A percentage is null where the mean size is within the margin. Agreement between methods doesn't show that they're right.", "quantities": [{"quantity": "Al 2p3/2 binding energy from the clean face's vacuum level, in eV", "methods_and_checks": ["Plane-wave PAW DFT in VASP 6.6.1, as the difference of total energies with and without a core hole, corrected on a surface for the hole's periodic images. Each functional takes the same structure, which r²SCAN+rVV10 in our DFT code relaxed, mostly from a learned potential's proposal. Each element's binding energies are tied to one measured line, so the functionals' agreement on their size shows little, and it's their changes between members that test them. The runs have a frozen core, and on our test molecules r²SCAN's 2p shifts of Al, Si, P and S were on average 6 to 7% larger than all-electron PySCF's, by up to 0.6 eV, and some metals' were off by as large a share or more. A small shift whose initial- and final-state parts nearly cancel can be off by a larger one. A member with unlike atoms of an element gives the sort that its note names. Unless the quantity names an element, that atom can be of another element from one member to the next, as the one that binds comes first. Outside metals each face has its own zero, its vacuum level, so a change of binding energy between faces includes that of their potentials, and spectra wouldn't show it as it stands. Members can differ in their site and coverage, and their own records have the known errors."], "members": [{"member": "AlN(0001), with NH₂ on three in four of the top Al atoms and NH₃ on the rest", "note": "2p3/2 of Al in AlCl3, bonded to 3 Cl, and to 3 N of the surface; its own record has a doubt; its sort is unchecked against measurements", "r²SCAN": 77.63, "HSE06": 77.54, "PBEsol": 77.39}, {"member": "β-Si₃N₄(0001) with 6.0 NH₂ and 6.0 NH per nm²", "note": "2p3/2 of Al in AlCl3, bonded to 3 Cl, and to N of the surface; its sort is unchecked against measurements", "r²SCAN": 78.93, "HSE06": 78.87, "PBEsol": 78.68}], "agreement": {"margin": 0.1, "all methods": {"on_each_member's_sign": {"agree": 2, "disagree": 0}, "on_each_pair's_order": {"agree": 1, "disagree": 0}}, "HSE06 against r²SCAN": {"on_each_member's_sign": {"agree": 2, "disagree": 0}, "on_each_pair's_order": {"agree": 1, "disagree": 0}, "mean_difference": -0.075, "mean_absolute_difference_as_percent_of_the_mean_size": 0.1, "mean_absolute_difference_in_changes_between_members_as_percent_of_their_mean_size": 2.3}, "PBEsol against r²SCAN": {"on_each_member's_sign": {"agree": 2, "disagree": 0}, "on_each_pair's_order": {"agree": 1, "disagree": 0}, "mean_difference": -0.245, "mean_absolute_difference_as_percent_of_the_mean_size": 0.3, "mean_absolute_difference_in_changes_between_members_as_percent_of_their_mean_size": 0.8}}}, {"quantity": "shift from free AlCl3's Al bonded to 3 Cl, in eV", "methods_and_checks": ["Plane-wave PAW DFT in VASP 6.6.1, as the difference of total energies with and without a core hole, corrected on a surface for the hole's periodic images. Each functional takes the same structure, which r²SCAN+rVV10 in our DFT code relaxed, mostly from a learned potential's proposal. Each element's binding energies are tied to one measured line, so the functionals' agreement on their size shows little, and it's their changes between members that test them. The runs have a frozen core, and on our test molecules r²SCAN's 2p shifts of Al, Si, P and S were on average 6 to 7% larger than all-electron PySCF's, by up to 0.6 eV, and some metals' were off by as large a share or more. A small shift whose initial- and final-state parts nearly cancel can be off by a larger one. A member with unlike atoms of an element gives the sort that its note names. Unless the quantity names an element, that atom can be of another element from one member to the next, as the one that binds comes first. Outside metals each face has its own zero, its vacuum level, so a change of binding energy between faces includes that of their potentials, and spectra wouldn't show it as it stands. Members can differ in their site and coverage, and their own records have the known errors."], "members": [{"member": "AlN(0001), with NH₂ on three in four of the top Al atoms and NH₃ on the rest", "note": "2p3/2 of Al in AlCl3, bonded to 3 Cl, and to 3 N of the surface; counted from free AlCl3's Al bonded to 3 Cl; its own record has a doubt; its sort is unchecked against measurements", "r²SCAN": -5.01, "HSE06": -5.1, "PBEsol": -5.02}, {"member": "β-Si₃N₄(0001) with 6.0 NH₂ and 6.0 NH per nm²", "note": "2p3/2 of Al in AlCl3, bonded to 3 Cl, and to N of the surface; counted from free AlCl3's Al bonded to 3 Cl; its sort is unchecked against measurements", "r²SCAN": -3.71, "HSE06": -3.77, "PBEsol": -3.73}, {"member": "TiN(111), with a full layer of NH in the places of the next N", "note": "2p3/2 of Al in AlCl3, bonded to 3 Cl, and to N of the surface; counted from free AlCl3's Al bonded to 3 Cl; its sort is unchecked against measurements", "r²SCAN": -5.62, "RPBE": -5.6, "PBEsol": -5.56}], "agreement": {"margin": 0.1, "all methods": {"on_each_member's_sign": {"agree": 3, "disagree": 0}, "on_each_pair's_order": {"agree": 3, "disagree": 0}}, "PBEsol against r²SCAN": {"on_each_member's_sign": {"agree": 3, "disagree": 0}, "on_each_pair's_order": {"agree": 3, "disagree": 0}, "mean_difference": 0.01, "mean_absolute_difference_as_percent_of_the_mean_size": 0.6, "mean_absolute_difference_in_changes_between_members_as_percent_of_their_mean_size": 4.2}, "HSE06 against r²SCAN": {"on_each_member's_sign": {"agree": 2, "disagree": 0}, "on_each_pair's_order": {"agree": 1, "disagree": 0}, "mean_difference": -0.075, "mean_absolute_difference_as_percent_of_the_mean_size": 1.7, "mean_absolute_difference_in_changes_between_members_as_percent_of_their_mean_size": 2.3}}}, {"quantity": "Cl 2p3/2 binding energy from the clean face's vacuum level, in eV", "methods_and_checks": ["Plane-wave PAW DFT in VASP 6.6.1, as the difference of total energies with and without a core hole, corrected on a surface for the hole's periodic images. Each functional takes the same structure, which r²SCAN+rVV10 in our DFT code relaxed, mostly from a learned potential's proposal. Each element's binding energies are tied to one measured line, so the functionals' agreement on their size shows little, and it's their changes between members that test them. The runs have a frozen core, and on our test molecules r²SCAN's 2p shifts of Al, Si, P and S were on average 6 to 7% larger than all-electron PySCF's, by up to 0.6 eV, and some metals' were off by as large a share or more. A small shift whose initial- and final-state parts nearly cancel can be off by a larger one. A member with unlike atoms of an element gives the sort that its note names. Unless the quantity names an element, that atom can be of another element from one member to the next, as the one that binds comes first. Outside metals each face has its own zero, its vacuum level, so a change of binding energy between faces includes that of their potentials, and spectra wouldn't show it as it stands. Members can differ in their site and coverage, and their own records have the known errors."], "members": [{"member": "AlN(0001), with NH₂ on three in four of the top Al atoms and NH₃ on the rest", "note": "2p3/2 of Cl in AlCl3, bonded to Al; its own record has a doubt; its sort is unchecked against measurements", "r²SCAN": 201.35, "HSE06": 201.29, "PBEsol": 201.48}, {"member": "β-Si₃N₄(0001) with 6.0 NH₂ and 6.0 NH per nm²", "note": "2p3/2 of Cl in AlCl3, bonded to Al; its sort is unchecked against measurements", "r²SCAN": 203.2, "HSE06": 203.16, "PBEsol": 203.2}], "agreement": {"margin": 0.1, "all methods": {"on_each_member's_sign": {"agree": 2, "disagree": 0}, "on_each_pair's_order": {"agree": 1, "disagree": 0}}, "HSE06 against r²SCAN": {"on_each_member's_sign": {"agree": 2, "disagree": 0}, "on_each_pair's_order": {"agree": 1, "disagree": 0}, "mean_difference": -0.05, "mean_absolute_difference_as_percent_of_the_mean_size": 0.0, "mean_absolute_difference_in_changes_between_members_as_percent_of_their_mean_size": 1.1}, "PBEsol against r²SCAN": {"on_each_member's_sign": {"agree": 2, "disagree": 0}, "on_each_pair's_order": {"agree": 1, "disagree": 0}, "mean_difference": 0.065, "mean_absolute_difference_as_percent_of_the_mean_size": 0.0, "mean_absolute_difference_in_changes_between_members_as_percent_of_their_mean_size": 7.0}}}, {"quantity": "shift from free AlCl3's Cl bonded to Al, in eV", "methods_and_checks": ["Plane-wave PAW DFT in VASP 6.6.1, as the difference of total energies with and without a core hole, corrected on a surface for the hole's periodic images. Each functional takes the same structure, which r²SCAN+rVV10 in our DFT code relaxed, mostly from a learned potential's proposal. Each element's binding energies are tied to one measured line, so the functionals' agreement on their size shows little, and it's their changes between members that test them. The runs have a frozen core, and on our test molecules r²SCAN's 2p shifts of Al, Si, P and S were on average 6 to 7% larger than all-electron PySCF's, by up to 0.6 eV, and some metals' were off by as large a share or more. A small shift whose initial- and final-state parts nearly cancel can be off by a larger one. A member with unlike atoms of an element gives the sort that its note names. Unless the quantity names an element, that atom can be of another element from one member to the next, as the one that binds comes first. Outside metals each face has its own zero, its vacuum level, so a change of binding energy between faces includes that of their potentials, and spectra wouldn't show it as it stands. Members can differ in their site and coverage, and their own records have the known errors."], "members": [{"member": "AlN(0001), with NH₂ on three in four of the top Al atoms and NH₃ on the rest", "note": "2p3/2 of Cl in AlCl3, bonded to Al; counted from free AlCl3's Cl bonded to Al; its own record has a doubt; its sort is unchecked against measurements", "r²SCAN": -5.08, "HSE06": -5.14, "PBEsol": -4.96}, {"member": "β-Si₃N₄(0001) with 6.0 NH₂ and 6.0 NH per nm²", "note": "2p3/2 of Cl in AlCl3, bonded to Al; counted from free AlCl3's Cl bonded to Al; its sort is unchecked against measurements", "r²SCAN": -3.23, "HSE06": -3.27, "PBEsol": -3.24}, {"member": "TiN(111), with a full layer of NH in the places of the next N", "note": "2p3/2 of Cl in AlCl3, bonded to Al; counted from free AlCl3's Cl bonded to Al; its sort is unchecked against measurements", "r²SCAN": -4.81, "RPBE": -4.82, "PBEsol": -4.74}], "agreement": {"margin": 0.1, "all methods": {"on_each_member's_sign": {"agree": 3, "disagree": 0}, "on_each_pair's_order": {"agree": 3, "disagree": 0}}, "PBEsol against r²SCAN": {"on_each_member's_sign": {"agree": 3, "disagree": 0}, "on_each_pair's_order": {"agree": 3, "disagree": 0}, "mean_difference": 0.06, "mean_absolute_difference_as_percent_of_the_mean_size": 1.5, "mean_absolute_difference_in_changes_between_members_as_percent_of_their_mean_size": 7.0}, "HSE06 against r²SCAN": {"on_each_member's_sign": {"agree": 2, "disagree": 0}, "on_each_pair's_order": {"agree": 1, "disagree": 0}, "mean_difference": -0.05, "mean_absolute_difference_as_percent_of_the_mean_size": 1.2, "mean_absolute_difference_in_changes_between_members_as_percent_of_their_mean_size": 1.1}}}, {"quantity": "shift from the substrate's own line, of a surface atom that the species has changed, in eV", "methods_and_checks": ["Plane-wave PAW DFT in VASP 6.6.1, as the difference of total energies with and without a core hole, corrected on a surface for the hole's periodic images. Each functional takes the same structure, which r²SCAN+rVV10 in our DFT code relaxed, mostly from a learned potential's proposal. Each element's binding energies are tied to one measured line, so the functionals' agreement on their size shows little, and it's their changes between members that test them. The runs have a frozen core, and on our test molecules r²SCAN's 2p shifts of Al, Si, P and S were on average 6 to 7% larger than all-electron PySCF's, by up to 0.6 eV, and some metals' were off by as large a share or more. A small shift whose initial- and final-state parts nearly cancel can be off by a larger one. A member with unlike atoms of an element gives the sort that its note names. Unless the quantity names an element, that atom can be of another element from one member to the next, as the one that binds comes first. Outside metals each face has its own zero, its vacuum level, so a change of binding energy between faces includes that of their potentials, and spectra wouldn't show it as it stands. Members can differ in their site and coverage, and their own records have the known errors."], "members": [{"member": "AlN(0001), with NH₂ on three in four of the top Al atoms and NH₃ on the rest", "note": "1s of surface N bonded to 2 H and Al, and to Al of the species; its own record has a doubt; its sort is unchecked against measurements. Its polar slab has a field that, by a PBEsol test of one ending, lowers the top's lines against the substrate's own by roughly 0.55 eV, which can be most of a shift.", "r²SCAN": 1.25, "HSE06": 1.19, "PBEsol": 1.11}, {"member": "β-Si₃N₄(0001) with 6.0 NH₂ and 6.0 NH per nm²", "note": "1s of surface N bonded to 2 H and Si, and to Al of the species; its sort is unchecked against measurements", "r²SCAN": 2.6, "HSE06": 2.64, "PBEsol": 2.41}, {"member": "TiN(111), with a full layer of NH in the places of the next N", "note": "1s of surface N bonded to 3 Ti, and to Al of the species; its sort is unchecked against measurements", "r²SCAN": -1.2, "RPBE": -1.22, "PBEsol": -1.22}], "agreement": {"margin": 0.1, "all methods": {"on_each_member's_sign": {"agree": 3, "disagree": 0}, "on_each_pair's_order": {"agree": 3, "disagree": 0}}, "PBEsol against r²SCAN": {"on_each_member's_sign": {"agree": 3, "disagree": 0}, "on_each_pair's_order": {"agree": 3, "disagree": 0}, "mean_difference": -0.117, "mean_absolute_difference_as_percent_of_the_mean_size": 6.9, "mean_absolute_difference_in_changes_between_members_as_percent_of_their_mean_size": 4.5}, "HSE06 against r²SCAN": {"on_each_member's_sign": {"agree": 2, "disagree": 0}, "on_each_pair's_order": {"agree": 1, "disagree": 0}, "mean_difference": -0.01, "mean_absolute_difference_as_percent_of_the_mean_size": 2.6, "mean_absolute_difference_in_changes_between_members_as_percent_of_their_mean_size": 7.4}}}]}